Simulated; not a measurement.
{"formula": "BaSnS2", "space_group": "P2_1/m", "property": "relaxed structure and formation energy", "method": {"name": "r²SCAN+rVV10", "program": "dft"}, "notes": ["A learned potential took the relaxation's first steps, and DFT finished it. No distortion of lower symmetry was looked for, except any that an order of spins or orbitals brings, so the crystal may be unstable against one.", "The values with spin–orbit coupling rest on a further run, with no atom moved. All the others leave it out.", "The hull is built from a list of measured and predicted phases of these elements, in the same method. Most of those were relaxed by a learned potential and then loosely by DFT, which in a few left the potential's cell as it was.", "A label such as S1 counts that element's sites, in the structure's order.", "The formation energy is relative to bcc Ba, grey Sn and orthorhombic S₈."], "caution": "Some of these results are doubtful; see the notes after them.", "structure": {"cell": {"a": 4.558, "b": 4.31, "c": 11.845, "beta": 98.04}, "sites": [["Ba", "2e", 0.1983, 0.25, 0.3582], ["Sn", "2e", 0.2595, 0.25, 0.8734], ["S", "2e", 0.3028, 0.25, 0.6273], ["S", "2e", 0.3979, 0.25, 0.1113]], "relaxed_in": "r²SCAN+rVV10", "before_relaxation": {"source": "a calculated one from the Open Quantum Materials Database", "space_group": "P2_1/m", "cell": {"a": 4.594, "b": 4.354, "c": 12.163, "beta": 92.41}, "sites": [["Ba", "2e", 0.2396, 0.25, 0.3645], ["Sn", "2e", 0.2609, 0.25, 0.8794], ["S", "2e", 0.2639, 0.25, 0.6316], ["S", "2e", 0.3872, 0.25, 0.1155]]}}, "values": {"formation_energy_eV_per_atom": -1.433, "energy_above_hull_meV_per_atom": 97, "cohesive_energy_eV_per_atom": 4.39, "band_gap_eV": 1.02, "gap_is_direct": false, "least_direct_gap_eV": 1.09, "density_g_per_cm3": 4.62, "volume_Å3_per_atom": 28.8, "magnetic_order": "none", "formation_energy_with_spin_orbit_eV_per_atom": -1.428, "band_gap_with_spin_orbit_eV": 1.0, "least_direct_gap_with_spin_orbit_eV": 1.06, "dimensions_of_bonding": 3, "is_polar": false, "nearest_neighbours_Å": {"Sn–S": 2.65, "Ba–S": 3.12}, "neighbours": {"Ba": "6 S (2 at 3.12, 3 at 3.16 and 1 at 3.18 Å) [BaS₆ octahedron, angles 76 to 111°]", "Sn": "4 S (2 at 2.65, 1 at 2.80 and 1 at 2.95 Å) [SnS₄, all to one side, with angles of 83, 87, 109 and 163°]", "S1": "1 Sn at 2.95 Å and 5 Ba (2 at 3.12 and 3 at 3.16 Å)", "S2": "3 Sn (2 at 2.65 and 1 at 2.80 Å) and 1 Ba at 3.18 Å"}, "shortest_distances_of_other_pairs_Å": {"Ba–Sn": 3.86}, "lowest_mixture_of_other_formulas": [{"formula": "BaSn2S3", "space_group": "P2_1/m", "share_of_atoms": 0.75, "formation_energy_eV_per_atom": -1.204, "structure_is_from": "the Materials Project"}, {"formula": "BaS", "space_group": "Fm-3m", "share_of_atoms": 0.25, "formation_energy_eV_per_atom": -2.448, "structure_is_from": "the Materials Project"}], "energy_above_that_mixture_meV_per_atom": 82}, "measured": ["Measured on BaSnS2 (monoclinic, P21/c): band gap 2.4 eV.", "Measured on BaSnS2 (orthorhombic): density 4.612 g/cm³ (calculated from X-ray cell).", "Measured on BaSnS2 (orthorhombic): density 4.586 g/cm³ (experimental).", "Measured on BaSnS2 (monoclinic, P21/c): density 4.65 g/cm³ (calculated from X-ray cell).", "Measured on BaSnS2 (P21/c): volume 28.57 Å³/atom (diffraction)."], "notes_on_the_results": {"notes": ["Through its 6 S, Ba shares edges with 8 Ba and 2 Sn, and corners with 4 Ba (Ba–S–Ba 174°) and 4 Sn. Through its 4 S, Sn shares edges with 2 Ba and 2 Sn, and corners with 4 Ba and 2 Sn (Sn–S–Sn 109°).", "The crystal lies 97 meV per atom above another structure of this formula, a measured one (COD 2106986) in space group P2_1/c. That structure has a formation energy of −1.530 eV per atom and 28.8 Å³ per atom, and is listed with 16 atoms in its primitive cell. On its own mesh of k-points, that structure's gap is 2.0 eV in r²SCAN+rVV10.", "No moments survive from a start with parallel spins.", "The band gap is indirect, from a point near k = (0.43, 0.01, −0.4) to a point near k = (0.45, 0, 0.17). At their nearest, the two edges' k-points lie 0.23 Å⁻¹ apart. The least direct gap lies at a point near k = (0.48, 0.07, −0.07). Here k is in the reciprocal axes of the conventional cell.", "At its size, the gap in r²SCAN+rVV10 is typically 20 to 40% too narrow, by our tests, and can be under half the real one."], "on_the_method": {"known_error": "On compounds with a large volume per atom in our tests, it missed measured formation enthalpies by 0.06 eV per atom and volumes by 1.7% on average. Its competing phases and elements may have used any of our builds. Put on one zero, their energies agreed within 0.13 meV per atom in nine of ten, but about one magnetic run in fifty ended in another state."}}, "run_times": {"relaxation_and_ground_state": ["The learned potential PET-MAD, first guess at the structure, which DFT may not use (8 atoms): 7 s on 4 vCPUs (AMD EPYC).", "r²SCAN+rVV10 single point, 3 runs (8 atoms): from 5 s (32 k-points) to 18 s (168 k-points) on 4 vCPUs (Intel Xeon), summing to 36 s.", "r²SCAN+rVV10 relaxation (8 atoms, 50 k-points, 9 steps): 10 s on 16 vCPUs (Intel Xeon).", "r²SCAN+rVV10 single point with band energies (8 atoms, 50 k-points, bands at 112 k-points): 4 s on 16 vCPUs (AMD EPYC).", "r²SCAN+rVV10 single point with band energies, 5 runs (8 atoms, 50 k-points): from 6 s (bands at 15 k-points) to 11 s (bands at 34 k-points) on 4 vCPUs (Intel Xeon), summing to 41 s.", "r²SCAN+rVV10+SOC single point with band energies (8 atoms, 32 k-points, bands at 15 k-points): 7 s on 16 vCPUs (Intel Xeon).", "Together these used 11 vCPU-minutes."]}}